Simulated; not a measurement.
{"series": "On fluorinated monoclinic HfO₂(-111), with 18.3 F per nm², one Hf atom takes one Br after another", "what_changes": "their number", "about": "These values are gathered from the members' own records, and the series may have further members that aren't given here. A pair of members is compared in the methods that have both. The methods disagree on it if two put it in opposite orders, each by more than any stated margin, and it's otherwise too close to tell if one is within that margin. Signs are counted likewise. A percentage is null where the mean size is within the margin. Agreement between methods doesn't show that they're right.", "quantities": [{"quantity": "the energy to take up the last ligand from its acid, in eV", "methods_and_checks": ["A model of a step in thermal atomic layer etching. Materials and reagents are varied systematically, so this pair needn't be a known or workable etch. Each value is the energy of its equation's right side less the left, so a large positive one is a very unfavourable step. What isn't in square brackets is a gas. Each gas is the one written molecule, though some would condense or form dimers, as those of Al and Ga do strongly. Plane-wave PAW DFT, with no zero-point terms. Learned potentials proposed the structures, r²SCAN+rVV10 converged them, and any other method is a single point on those. RPBE has no dispersion term, so can put a state that dispersion binds, as it does a large adsorbed molecule, far too high. This sort missed our check against the temperatures at which chlorosilanes and TiCl₄ begin to etch fluoride powders, which tests only an order. Over 17 cases, the energy of an atom's whole removal from one flat face in r²SCAN+rVV10 put 28 of 38 like pairs (74%) in the measured order, where the mark was 75% and chance gives 50%. Those cases rest on seven slabs, and no other ligand or sort of surface was tested. With two or more ligands on the atom, one search alone can miss a far lower form. "], "members": [{"member": "1", "note": "[surface] + HBr → [Hf with 1 Br] + HF. It starts from a rebuilt surface, 1.19 eV below the prepared one in r²SCAN+rVV10, in which the Hf atom has already come out onto the surface, 6.3 Å from its site, and has 6 F as neighbours. An O and an F have also traded sites 8 Å from that atom, which gives 0.2 eV of that gain. The whole face can rebuild to a lower form. Its own record lists a doubt.", "r²SCAN+rVV10": 0.22, "HSE06-D3(BJ)": 0.1, "rev-vdW-DF2": 0.27, "RPBE": 0.34, "ωB97M-V": 0.2}, {"member": "2", "note": "[Hf with 1 Br] + HBr → [Hf with 2 Br] + HF. It starts from a rebuilt surface, 1.19 eV below the prepared one in r²SCAN+rVV10, in which the Hf atom has already come out onto the surface, 6.3 Å from its site, and has 6 F as neighbours. An O and an F have also traded sites 8 Å from that atom, which gives 0.2 eV of that gain. The whole face can rebuild to a lower form. Its own record lists a doubt.", "r²SCAN+rVV10": 0.26, "HSE06-D3(BJ)": 0.12, "rev-vdW-DF2": 0.29, "RPBE": 0.4, "ωB97M-V": 0.25}, {"member": "3", "note": "[Hf with 2 Br] + HBr → [Hf with 3 Br] + HF. It starts from a rebuilt surface, 1.19 eV below the prepared one in r²SCAN+rVV10, in which the Hf atom has already come out onto the surface, 6.3 Å from its site, and has 6 F as neighbours. An O and an F have also traded sites 8 Å from that atom, which gives 0.2 eV of that gain. The whole face can rebuild to a lower form. Its own record lists a doubt.", "r²SCAN+rVV10": 0.28, "HSE06-D3(BJ)": 0.13, "rev-vdW-DF2": 0.29, "RPBE": 0.38, "ωB97M-V": 0.27}, {"member": "4", "note": "[Hf with 3 Br] + HBr → [Hf with 4 Br] + HF. It starts from a rebuilt surface, 1.19 eV below the prepared one in r²SCAN+rVV10, in which the Hf atom has already come out onto the surface, 6.3 Å from its site, and has 6 F as neighbours. An O and an F have also traded sites 8 Å from that atom, which gives 0.2 eV of that gain. By a learned potential, the surface with 4 Br on its Hf atom and 4 F fewer is metastable by about 0.3 eV. The whole face can rebuild to a lower form. Its own record lists a doubt.", "r²SCAN+rVV10": 0.55, "HSE06-D3(BJ)": 0.33, "rev-vdW-DF2": 0.52, "RPBE": 0.67, "ωB97M-V": 0.5}], "agreement": {"margin": 0.03, "all methods but RPBE": {"on_each_member's_sign": {"agree": 4, "disagree": 0}, "on_each_pair's_order": {"agree": 3, "disagree": 0, "too_close_to_tell": 3}}, "all methods": {"on_each_member's_sign": {"agree": 4, "disagree": 0}, "on_each_pair's_order": {"agree": 3, "disagree": 0, "too_close_to_tell": 3}}, "HSE06-D3(BJ) against r²SCAN+rVV10": {"on_each_member's_sign": {"agree": 4, "disagree": 0}, "on_each_pair's_order": {"agree": 3, "disagree": 0, "too_close_to_tell": 3}, "mean_difference": -0.158, "mean_absolute_difference_as_percent_of_the_mean_size": 48.1, "mean_absolute_difference_in_changes_between_members_as_percent_of_their_mean_size": 30.7}, "rev-vdW-DF2 against r²SCAN+rVV10": {"on_each_member's_sign": {"agree": 4, "disagree": 0}, "on_each_pair's_order": {"agree": 3, "disagree": 0, "too_close_to_tell": 3}, "mean_difference": 0.015, "mean_absolute_difference_as_percent_of_the_mean_size": 9.2, "mean_absolute_difference_in_changes_between_members_as_percent_of_their_mean_size": 25.7}, "ωB97M-V against r²SCAN+rVV10": {"on_each_member's_sign": {"agree": 4, "disagree": 0}, "on_each_pair's_order": {"agree": 5, "disagree": 0, "too_close_to_tell": 1}, "mean_difference": -0.0225, "mean_absolute_difference_as_percent_of_the_mean_size": 6.9, "mean_absolute_difference_in_changes_between_members_as_percent_of_their_mean_size": 12.9}, "RPBE against r²SCAN+rVV10": {"on_each_member's_sign": {"agree": 4, "disagree": 0}, "on_each_pair's_order": {"agree": 5, "disagree": 0, "too_close_to_tell": 1}, "mean_difference": 0.12, "mean_absolute_difference_as_percent_of_the_mean_size": 36.6, "mean_absolute_difference_in_changes_between_members_as_percent_of_their_mean_size": 11.9}}}, {"quantity": "the energy for the atom to leave with its ligands, in eV", "methods_and_checks": ["A model of a step in thermal atomic layer etching. Materials and reagents are varied systematically, so this pair needn't be a known or workable etch. Each value is the energy of its equation's right side less the left, so a large positive one is a very unfavourable step. What isn't in square brackets is a gas. Each gas is the one written molecule, though some would condense or form dimers, as those of Al and Ga do strongly. Plane-wave PAW DFT, with no zero-point terms. Learned potentials proposed the structures, r²SCAN+rVV10 converged them, and any other method is a single point on those. RPBE has no dispersion term, so can put a state that dispersion binds, as it does a large adsorbed molecule, far too high. This sort missed our check against the temperatures at which chlorosilanes and TiCl₄ begin to etch fluoride powders, which tests only an order. Over 17 cases, the energy of an atom's whole removal from one flat face in r²SCAN+rVV10 put 28 of 38 like pairs (74%) in the measured order, where the mark was 75% and chance gives 50%. Those cases rest on seven slabs, and no other ligand or sort of surface was tested. With two or more ligands on the atom, one search alone can miss a far lower form. "], "members": [{"member": "1", "note": "[Hf with 1 Br] → [vacancy] + HfF₃Br. It starts from a rebuilt surface, 1.19 eV below the prepared one in r²SCAN+rVV10, in which the Hf atom has already come out onto the surface, 6.3 Å from its site, and has 6 F as neighbours. An O and an F have also traded sites 8 Å from that atom, which gives 0.2 eV of that gain. The whole face can rebuild to a lower form. Its own record lists a doubt.", "r²SCAN+rVV10": 2.73, "HSE06-D3(BJ)": 2.6, "rev-vdW-DF2": 2.14, "RPBE": 0.9, "ωB97M-V": 2.84}, {"member": "2", "note": "[Hf with 2 Br] → [vacancy] + HfF₂Br₂. It starts from a rebuilt surface, 1.19 eV below the prepared one in r²SCAN+rVV10, in which the Hf atom has already come out onto the surface, 6.3 Å from its site, and has 6 F as neighbours. An O and an F have also traded sites 8 Å from that atom, which gives 0.2 eV of that gain. The whole face can rebuild to a lower form. Its own record lists a doubt.", "r²SCAN+rVV10": 2.65, "HSE06-D3(BJ)": 2.59, "rev-vdW-DF2": 2.07, "RPBE": 0.73, "ωB97M-V": 2.78}, {"member": "3", "note": "[Hf with 3 Br] → [vacancy] + HfFBr₃. It starts from a rebuilt surface, 1.19 eV below the prepared one in r²SCAN+rVV10, in which the Hf atom has already come out onto the surface, 6.3 Å from its site, and has 6 F as neighbours. An O and an F have also traded sites 8 Å from that atom, which gives 0.2 eV of that gain. The whole face can rebuild to a lower form. Its own record lists a doubt.", "r²SCAN+rVV10": 2.57, "HSE06-D3(BJ)": 2.56, "rev-vdW-DF2": 2.0, "RPBE": 0.59, "ωB97M-V": 2.72}, {"member": "4", "note": "[Hf with 4 Br] → [vacancy] + HfBr₄. It starts from a rebuilt surface, 1.19 eV below the prepared one in r²SCAN+rVV10, in which the Hf atom has already come out onto the surface, 6.3 Å from its site, and has 6 F as neighbours. An O and an F have also traded sites 8 Å from that atom, which gives 0.2 eV of that gain. By a learned potential, the surface with 4 Br on its Hf atom and 4 F fewer is metastable by about 0.3 eV. The whole face can rebuild to a lower form. Its own record lists a doubt.", "r²SCAN+rVV10": 2.21, "HSE06-D3(BJ)": 2.32, "rev-vdW-DF2": 1.69, "RPBE": 0.16, "ωB97M-V": 2.42}], "agreement": {"margin": 0.03, "all methods but RPBE": {"on_each_member's_sign": {"agree": 4, "disagree": 0}, "on_each_pair's_order": {"agree": 4, "disagree": 0, "too_close_to_tell": 2}}, "all methods": {"on_each_member's_sign": {"agree": 4, "disagree": 0}, "on_each_pair's_order": {"agree": 4, "disagree": 0, "too_close_to_tell": 2}}, "HSE06-D3(BJ) against r²SCAN+rVV10": {"on_each_member's_sign": {"agree": 4, "disagree": 0}, "on_each_pair's_order": {"agree": 4, "disagree": 0, "too_close_to_tell": 2}, "mean_difference": -0.0225, "mean_absolute_difference_as_percent_of_the_mean_size": 3.1, "mean_absolute_difference_in_changes_between_members_as_percent_of_their_mean_size": 47.0}, "rev-vdW-DF2 against r²SCAN+rVV10": {"on_each_member's_sign": {"agree": 4, "disagree": 0}, "on_each_pair's_order": {"agree": 6, "disagree": 0}, "mean_difference": -0.565, "mean_absolute_difference_as_percent_of_the_mean_size": 22.2, "mean_absolute_difference_in_changes_between_members_as_percent_of_their_mean_size": 13.4}, "ωB97M-V against r²SCAN+rVV10": {"on_each_member's_sign": {"agree": 4, "disagree": 0}, "on_each_pair's_order": {"agree": 6, "disagree": 0}, "mean_difference": 0.15, "mean_absolute_difference_as_percent_of_the_mean_size": 5.9, "mean_absolute_difference_in_changes_between_members_as_percent_of_their_mean_size": 19.5}, "RPBE against r²SCAN+rVV10": {"on_each_member's_sign": {"agree": 4, "disagree": 0}, "on_each_pair's_order": {"agree": 6, "disagree": 0}, "mean_difference": -1.94, "mean_absolute_difference_as_percent_of_the_mean_size": 76.6, "mean_absolute_difference_in_changes_between_members_as_percent_of_their_mean_size": 43.9}}}, {"quantity": "the energy of the whole removal from this site, in eV", "methods_and_checks": ["A model of a step in thermal atomic layer etching. Materials and reagents are varied systematically, so this pair needn't be a known or workable etch. Each value is the energy of its equation's right side less the left, so a large positive one is a very unfavourable step. What isn't in square brackets is a gas. Each gas is the one written molecule, though some would condense or form dimers, as those of Al and Ga do strongly. Plane-wave PAW DFT, with no zero-point terms. Learned potentials proposed the structures, r²SCAN+rVV10 converged them, and any other method is a single point on those. RPBE has no dispersion term, so can put a state that dispersion binds, as it does a large adsorbed molecule, far too high. This sort missed our check against the temperatures at which chlorosilanes and TiCl₄ begin to etch fluoride powders, which tests only an order. Over 17 cases, the energy of an atom's whole removal from one flat face in r²SCAN+rVV10 put 28 of 38 like pairs (74%) in the measured order, where the mark was 75% and chance gives 50%. Those cases rest on seven slabs, and no other ligand or sort of surface was tested. With two or more ligands on the atom, one search alone can miss a far lower form. "], "members": [{"member": "1", "note": "[surface] + HBr → [vacancy] + HfF₃Br + HF. It starts from a rebuilt surface, 1.19 eV below the prepared one in r²SCAN+rVV10, in which the Hf atom has already come out onto the surface, 6.3 Å from its site, and has 6 F as neighbours. An O and an F have also traded sites 8 Å from that atom, which gives 0.2 eV of that gain. The whole face can rebuild to a lower form. Its own record lists a doubt.", "r²SCAN+rVV10": 2.95, "HSE06-D3(BJ)": 2.69, "rev-vdW-DF2": 2.41, "RPBE": 1.24, "ωB97M-V": 3.04}, {"member": "2", "note": "[surface] + 2 HBr → [vacancy] + HfF₂Br₂ + 2 HF. It starts from a rebuilt surface, 1.19 eV below the prepared one in r²SCAN+rVV10, in which the Hf atom has already come out onto the surface, 6.3 Å from its site, and has 6 F as neighbours. An O and an F have also traded sites 8 Å from that atom, which gives 0.2 eV of that gain. The whole face can rebuild to a lower form. Its own record lists a doubt.", "r²SCAN+rVV10": 3.14, "HSE06-D3(BJ)": 2.8, "rev-vdW-DF2": 2.63, "RPBE": 1.47, "ωB97M-V": 3.23}, {"member": "3", "note": "[surface] + 3 HBr → [vacancy] + HfFBr₃ + 3 HF. It starts from a rebuilt surface, 1.19 eV below the prepared one in r²SCAN+rVV10, in which the Hf atom has already come out onto the surface, 6.3 Å from its site, and has 6 F as neighbours. An O and an F have also traded sites 8 Å from that atom, which gives 0.2 eV of that gain. The whole face can rebuild to a lower form. Its own record lists a doubt.", "r²SCAN+rVV10": 3.34, "HSE06-D3(BJ)": 2.91, "rev-vdW-DF2": 2.85, "RPBE": 1.71, "ωB97M-V": 3.43}, {"member": "4", "note": "[surface] + 4 HBr → [vacancy] + HfBr₄ + 4 HF. It starts from a rebuilt surface, 1.19 eV below the prepared one in r²SCAN+rVV10, in which the Hf atom has already come out onto the surface, 6.3 Å from its site, and has 6 F as neighbours. An O and an F have also traded sites 8 Å from that atom, which gives 0.2 eV of that gain. The whole face can rebuild to a lower form. Its own record lists a doubt.", "r²SCAN+rVV10": 3.53, "HSE06-D3(BJ)": 3.0, "rev-vdW-DF2": 3.06, "RPBE": 1.96, "ωB97M-V": 3.63}], "agreement": {"margin": 0.03, "all methods but RPBE": {"on_each_member's_sign": {"agree": 4, "disagree": 0}, "on_each_pair's_order": {"agree": 6, "disagree": 0}}, "all methods": {"on_each_member's_sign": {"agree": 4, "disagree": 0}, "on_each_pair's_order": {"agree": 6, "disagree": 0}}, "HSE06-D3(BJ) against r²SCAN+rVV10": {"on_each_member's_sign": {"agree": 4, "disagree": 0}, "on_each_pair's_order": {"agree": 6, "disagree": 0}, "mean_difference": -0.39, "mean_absolute_difference_as_percent_of_the_mean_size": 12.0, "mean_absolute_difference_in_changes_between_members_as_percent_of_their_mean_size": 46.4}, "rev-vdW-DF2 against r²SCAN+rVV10": {"on_each_member's_sign": {"agree": 4, "disagree": 0}, "on_each_pair's_order": {"agree": 6, "disagree": 0}, "mean_difference": -0.502, "mean_absolute_difference_as_percent_of_the_mean_size": 15.5, "mean_absolute_difference_in_changes_between_members_as_percent_of_their_mean_size": 11.9}, "ωB97M-V against r²SCAN+rVV10": {"on_each_member's_sign": {"agree": 4, "disagree": 0}, "on_each_pair's_order": {"agree": 6, "disagree": 0}, "mean_difference": 0.0925, "mean_absolute_difference_as_percent_of_the_mean_size": 2.9, "mean_absolute_difference_in_changes_between_members_as_percent_of_their_mean_size": 1.5}, "RPBE against r²SCAN+rVV10": {"on_each_member's_sign": {"agree": 4, "disagree": 0}, "on_each_pair's_order": {"agree": 6, "disagree": 0}, "mean_difference": -1.65, "mean_absolute_difference_as_percent_of_the_mean_size": 50.8, "mean_absolute_difference_in_changes_between_members_as_percent_of_their_mean_size": 23.7}}}, {"quantity": "the energy to take up the last ligand from another reagent, in eV", "methods_and_checks": ["A model of a step in thermal atomic layer etching. Materials and reagents are varied systematically, so this pair needn't be a known or workable etch. Each value is the energy of its equation's right side less the left, so a large positive one is a very unfavourable step. What isn't in square brackets is a gas. Each gas is the one written molecule, though some would condense or form dimers, as those of Al and Ga do strongly. Plane-wave PAW DFT, with no zero-point terms. Learned potentials proposed the structures, r²SCAN+rVV10 converged them, and any other method is a single point on those. RPBE has no dispersion term, so can put a state that dispersion binds, as it does a large adsorbed molecule, far too high. This sort missed our check against the temperatures at which chlorosilanes and TiCl₄ begin to etch fluoride powders, which tests only an order. Over 17 cases, the energy of an atom's whole removal from one flat face in r²SCAN+rVV10 put 28 of 38 like pairs (74%) in the measured order, where the mark was 75% and chance gives 50%. Those cases rest on seven slabs, and no other ligand or sort of surface was tested. With two or more ligands on the atom, one search alone can miss a far lower form. "], "members": [{"member": "1", "note": "[surface] + SiBr₄ → [Hf with 1 Br] + SiFBr₃. It starts from a rebuilt surface, 1.19 eV below the prepared one in r²SCAN+rVV10, in which the Hf atom has already come out onto the surface, 6.3 Å from its site, and has 6 F as neighbours. An O and an F have also traded sites 8 Å from that atom, which gives 0.2 eV of that gain. The whole face can rebuild to a lower form. Its own record lists a doubt.", "r²SCAN+rVV10": -0.33, "HSE06-D3(BJ)": -0.31, "rev-vdW-DF2": -0.21, "RPBE": -0.11, "ωB97M-V": -0.33}, {"member": "2", "note": "[Hf with 1 Br] + SiBr₄ → [Hf with 2 Br] + SiFBr₃. It starts from a rebuilt surface, 1.19 eV below the prepared one in r²SCAN+rVV10, in which the Hf atom has already come out onto the surface, 6.3 Å from its site, and has 6 F as neighbours. An O and an F have also traded sites 8 Å from that atom, which gives 0.2 eV of that gain. The whole face can rebuild to a lower form. Its own record lists a doubt.", "r²SCAN+rVV10": -0.28, "HSE06-D3(BJ)": -0.29, "rev-vdW-DF2": -0.19, "RPBE": -0.06, "ωB97M-V": -0.29}, {"member": "3", "note": "[Hf with 2 Br] + SiBr₄ → [Hf with 3 Br] + SiFBr₃. It starts from a rebuilt surface, 1.19 eV below the prepared one in r²SCAN+rVV10, in which the Hf atom has already come out onto the surface, 6.3 Å from its site, and has 6 F as neighbours. An O and an F have also traded sites 8 Å from that atom, which gives 0.2 eV of that gain. The whole face can rebuild to a lower form. Its own record lists a doubt.", "r²SCAN+rVV10": -0.27, "HSE06-D3(BJ)": -0.28, "rev-vdW-DF2": -0.19, "RPBE": -0.08, "ωB97M-V": -0.27}, {"member": "4", "note": "[Hf with 3 Br] + SiBr₄ → [Hf with 4 Br] + SiFBr₃. It starts from a rebuilt surface, 1.19 eV below the prepared one in r²SCAN+rVV10, in which the Hf atom has already come out onto the surface, 6.3 Å from its site, and has 6 F as neighbours. An O and an F have also traded sites 8 Å from that atom, which gives 0.2 eV of that gain. By a learned potential, the surface with 4 Br on its Hf atom and 4 F fewer is metastable by about 0.3 eV. The whole face can rebuild to a lower form. Its own record lists a doubt.", "r²SCAN+rVV10": 0.01, "HSE06-D3(BJ)": -0.07, "rev-vdW-DF2": 0.04, "RPBE": 0.22, "ωB97M-V": -0.03}], "agreement": {"margin": 0.03, "all methods but RPBE": {"on_each_member's_sign": {"agree": 3, "disagree": 1}, "on_each_pair's_order": {"agree": 3, "disagree": 0, "too_close_to_tell": 3}}, "all methods": {"on_each_member's_sign": {"agree": 3, "disagree": 1}, "on_each_pair's_order": {"agree": 3, "disagree": 0, "too_close_to_tell": 3}}, "HSE06-D3(BJ) against r²SCAN+rVV10": {"on_each_member's_sign": {"agree": 3, "disagree": 0, "too_close_to_tell": 1}, "on_each_pair's_order": {"agree": 3, "disagree": 0, "too_close_to_tell": 3}, "mean_difference": -0.02, "mean_absolute_difference_as_percent_of_the_mean_size": 13.5, "mean_absolute_difference_in_changes_between_members_as_percent_of_their_mean_size": 29.1}, "rev-vdW-DF2 against r²SCAN+rVV10": {"on_each_member's_sign": {"agree": 3, "disagree": 0, "too_close_to_tell": 1}, "on_each_pair's_order": {"agree": 3, "disagree": 0, "too_close_to_tell": 3}, "mean_difference": 0.08, "mean_absolute_difference_as_percent_of_the_mean_size": 36.0, "mean_absolute_difference_in_changes_between_members_as_percent_of_their_mean_size": 27.2}, "ωB97M-V against r²SCAN+rVV10": {"on_each_member's_sign": {"agree": 3, "disagree": 0, "too_close_to_tell": 1}, "on_each_pair's_order": {"agree": 5, "disagree": 0, "too_close_to_tell": 1}, "mean_difference": -0.0125, "mean_absolute_difference_as_percent_of_the_mean_size": 5.6, "mean_absolute_difference_in_changes_between_members_as_percent_of_their_mean_size": 12.6}, "RPBE against r²SCAN+rVV10": {"on_each_member's_sign": {"agree": 3, "disagree": 0, "too_close_to_tell": 1}, "on_each_pair's_order": {"agree": 4, "disagree": 0, "too_close_to_tell": 2}, "mean_difference": 0.21, "mean_absolute_difference_as_percent_of_the_mean_size": 94.4, "mean_absolute_difference_in_changes_between_members_as_percent_of_their_mean_size": 9.7}}}, {"quantity": "the energy of the whole removal from this site by that reagent, in eV", "methods_and_checks": ["A model of a step in thermal atomic layer etching. Materials and reagents are varied systematically, so this pair needn't be a known or workable etch. Each value is the energy of its equation's right side less the left, so a large positive one is a very unfavourable step. What isn't in square brackets is a gas. Each gas is the one written molecule, though some would condense or form dimers, as those of Al and Ga do strongly. Plane-wave PAW DFT, with no zero-point terms. Learned potentials proposed the structures, r²SCAN+rVV10 converged them, and any other method is a single point on those. RPBE has no dispersion term, so can put a state that dispersion binds, as it does a large adsorbed molecule, far too high. This sort missed our check against the temperatures at which chlorosilanes and TiCl₄ begin to etch fluoride powders, which tests only an order. Over 17 cases, the energy of an atom's whole removal from one flat face in r²SCAN+rVV10 put 28 of 38 like pairs (74%) in the measured order, where the mark was 75% and chance gives 50%. Those cases rest on seven slabs, and no other ligand or sort of surface was tested. With two or more ligands on the atom, one search alone can miss a far lower form. "], "members": [{"member": "1", "note": "[surface] + SiBr₄ → [vacancy] + HfF₃Br + SiFBr₃. It starts from a rebuilt surface, 1.19 eV below the prepared one in r²SCAN+rVV10, in which the Hf atom has already come out onto the surface, 6.3 Å from its site, and has 6 F as neighbours. An O and an F have also traded sites 8 Å from that atom, which gives 0.2 eV of that gain. The whole face can rebuild to a lower form. Its own record lists a doubt.", "r²SCAN+rVV10": 2.4, "HSE06-D3(BJ)": 2.29, "rev-vdW-DF2": 1.93, "RPBE": 0.78, "ωB97M-V": 2.51}, {"member": "2", "note": "[surface] + 2 SiBr₄ → [vacancy] + HfF₂Br₂ + 2 SiFBr₃. It starts from a rebuilt surface, 1.19 eV below the prepared one in r²SCAN+rVV10, in which the Hf atom has already come out onto the surface, 6.3 Å from its site, and has 6 F as neighbours. An O and an F have also traded sites 8 Å from that atom, which gives 0.2 eV of that gain. The whole face can rebuild to a lower form. Its own record lists a doubt.", "r²SCAN+rVV10": 2.04, "HSE06-D3(BJ)": 2.0, "rev-vdW-DF2": 1.67, "RPBE": 0.56, "ωB97M-V": 2.16}, {"member": "3", "note": "[surface] + 3 SiBr₄ → [vacancy] + HfFBr₃ + 3 SiFBr₃. It starts from a rebuilt surface, 1.19 eV below the prepared one in r²SCAN+rVV10, in which the Hf atom has already come out onto the surface, 6.3 Å from its site, and has 6 F as neighbours. An O and an F have also traded sites 8 Å from that atom, which gives 0.2 eV of that gain. The whole face can rebuild to a lower form. Its own record lists a doubt.", "r²SCAN+rVV10": 1.69, "HSE06-D3(BJ)": 1.69, "rev-vdW-DF2": 1.41, "RPBE": 0.34, "ωB97M-V": 1.83}, {"member": "4", "note": "[surface] + 4 SiBr₄ → [vacancy] + HfBr₄ + 4 SiFBr₃. It starts from a rebuilt surface, 1.19 eV below the prepared one in r²SCAN+rVV10, in which the Hf atom has already come out onto the surface, 6.3 Å from its site, and has 6 F as neighbours. An O and an F have also traded sites 8 Å from that atom, which gives 0.2 eV of that gain. The whole face can rebuild to a lower form. Its own record lists a doubt.", "r²SCAN+rVV10": 1.34, "HSE06-D3(BJ)": 1.38, "rev-vdW-DF2": 1.14, "RPBE": 0.13, "ωB97M-V": 1.49}], "agreement": {"margin": 0.03, "all methods but RPBE": {"on_each_member's_sign": {"agree": 4, "disagree": 0}, "on_each_pair's_order": {"agree": 6, "disagree": 0}}, "all methods": {"on_each_member's_sign": {"agree": 4, "disagree": 0}, "on_each_pair's_order": {"agree": 6, "disagree": 0}}, "HSE06-D3(BJ) against r²SCAN+rVV10": {"on_each_member's_sign": {"agree": 4, "disagree": 0}, "on_each_pair's_order": {"agree": 6, "disagree": 0}, "mean_difference": -0.0275, "mean_absolute_difference_as_percent_of_the_mean_size": 2.5, "mean_absolute_difference_in_changes_between_members_as_percent_of_their_mean_size": 13.9}, "rev-vdW-DF2 against r²SCAN+rVV10": {"on_each_member's_sign": {"agree": 4, "disagree": 0}, "on_each_pair's_order": {"agree": 6, "disagree": 0}, "mean_difference": -0.33, "mean_absolute_difference_as_percent_of_the_mean_size": 17.7, "mean_absolute_difference_in_changes_between_members_as_percent_of_their_mean_size": 25.5}, "ωB97M-V against r²SCAN+rVV10": {"on_each_member's_sign": {"agree": 4, "disagree": 0}, "on_each_pair's_order": {"agree": 6, "disagree": 0}, "mean_difference": 0.13, "mean_absolute_difference_as_percent_of_the_mean_size": 7.0, "mean_absolute_difference_in_changes_between_members_as_percent_of_their_mean_size": 4.0}, "RPBE against r²SCAN+rVV10": {"on_each_member's_sign": {"agree": 4, "disagree": 0}, "on_each_pair's_order": {"agree": 6, "disagree": 0}, "mean_difference": -1.42, "mean_absolute_difference_as_percent_of_the_mean_size": 75.8, "mean_absolute_difference_in_changes_between_members_as_percent_of_their_mean_size": 38.5}}}]}